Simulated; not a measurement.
{"formula": "MgNi9Al2", "space_group": "P4/mmm", "property": "magnetic ground state among collinear orders", "method": {"name": "r²SCAN", "program": "dft", "known_error": "On metals of V to Ni other than oxides and halides in our tests, it told rightly whether a magnet has a net moment or is an antiferromagnet in 82 of 96, made strong magnets' net moments 14% too large on average, and gave moments to 13 of 22 that have no magnetic order. Its competing phases and elements may have used any of our builds. Put on one zero, their energies agreed within 0.13 meV per atom in nine of ten, but about one magnetic run in fifty ended in another state."}, "notes": ["The moments are spins alone, and a site's is that within a sphere whose radius is about 0.4 of its atom's shortest bond.", "A label such as Ni1 counts that element's sites, in the structure's order.", "Moments that are too large can reverse the polarisation's sign, as they do in iron.", "In our tests r²SCAN made most magnetic metals' net moments too large, a few by over half. A weak moment can be several times too large, and even a large one may not be real."], "caution": "Some of these results are doubtful; see the notes after them.", "structure": {"cell": {"a": 3.558, "c": 10.628}, "sites": [["Mg", "1a", 0, 0, 0], ["Ni", "1c", 0.5, 0.5, 0], ["Ni", "2e", 0, 0.5, 0.5], ["Ni", "2h", 0.5, 0.5, 0.3364], ["Ni", "4i", 0, 0.5, 0.1736], ["Al", "2g", 0, 0, 0.3355]], "relaxed_in": "r²SCAN", "starting_structure": "a calculated one from the Alexandria database"}, "values": {"magnetic_order": "ferromagnetic", "kind_of_order_is_decided_in_this_method": true, "net_moment_μB_per_formula_unit": 3.18, "magnetisation_T": 0.28, "site_moments_μB": {"Ni1": 0.49, "Ni2": 0.36, "Ni3": 0.4, "Ni4": 0.45, "Al": -0.03}, "spin_polarisation_at_fermi_level_percent": -57, "list_of_orders": [{"order": "parallel spins", "energy_meV_per_magnetic_atom": 0}, {"order": "spins opposed in all of the Ni3–Ni4 pairs at 2.48 Å and none of the Ni1–Ni1 pairs at 3.56 Å (0.2 to 0.5 μB on Ni)", "energy_meV_per_magnetic_atom": 25}, {"order": "no moments", "energy_meV_per_magnetic_atom": 37}]}, "ground_state": {"method": "r²SCAN", "program": "dft", "energy_above_hull_meV_per_atom": 32}, "notes_on_the_results": {"notes": ["By their coarse meshes of k-points, the list's energies can be several meV off.", "The polarisation is averaged over about 0.1 eV, and is negative since it favours the minority spin.", "This is the lowest state found from 21 collinear starts. The list's distances and energies, per Ni, are from rougher runs with fewer k-points, on the structure relaxed from parallel spins. With the full k-points, and relaxed only where that promised a gain, the best other state lies 25 meV per Ni higher. The list leaves out further states, from +38 up."]}}